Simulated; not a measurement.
{"formula": "C2H3AgN4", "space_group": "C2/c", "property": "relaxed structure and formation energy", "method": {"name": "r²SCAN+rVV10", "program": "dft", "known_error": "On molecular and organic crystals with hydrogen in our tests, none with a Hubbard U, it put 14 formation energies 0.1 eV per atom below their measured enthalpies, and made volumes 5% too small, on average. Its competing phases and elements may have used one too. Put on one zero, their energies agreed within 0.13 meV per atom in nine of ten, but about one magnetic run in fifty ended in another state."}, "notes": ["The hull is built from a list of measured and predicted phases of these elements, in the same method. Most of those were relaxed by a learned potential and then loosely by DFT, which in a few left the potential's cell as it was.", "In our tests the cohesive energies of 22 transition metals missed by 0.4 eV per atom on average, and a compound carries its elements' errors in proportion.", "The formation energy leaves out zero-point energy, which matters with so much hydrogen.", "An organic compound can lie far above the hull and still keep, since its bonds change only over high barriers.", "The groups are judged by their atoms' distances, and leave out bonds to metals.", "A label such as C1 counts that element's sites, in the structure's order.", "The formation energy is relative to fcc Ag, graphite, N₂ molecules and H₂ molecules.", "Another structure of this formula may hold other molecules, as an isomer does, and then isn't a form of the same compound.", "The gap in r²SCAN+rVV10 is typically 20 to 30% too narrow, by our tests."], "structure": {"cell": {"a": 9.463, "b": 11.384, "c": 7.483, "beta": 96.68}, "sites": [["Ag", "8f", 0.1222, 0.1191, 0.1268], ["C", "8f", 0.0681, 0.3727, 0.5467], ["C", "8f", 0.1227, 0.2594, 0.6218], ["N", "8f", 0.0737, 0.1545, 0.565], ["N", "8f", 0.1475, 0.0759, 0.6723], ["N", "8f", 0.2249, 0.246, 0.7596], ["N", "8f", 0.2376, 0.1299, 0.7894], ["H", "8f", 0.0404, 0.3871, 0.9216], ["H", "8f", 0.0633, 0.3726, 0.4004], ["H", "8f", 0.1356, 0.4451, 0.6007]], "relaxed_in": "r²SCAN+rVV10", "before_relaxation": {"source": "a measured one from the Crystallography Open Database", "space_group": "C2/c", "cell": {"a": 10.03, "b": 11.391, "c": 7.49, "beta": 100.59}, "sites": [["Ag", "8f", 0.1289, 0.1195, 0.125], ["C", "8f", 0.068, 0.3701, 0.546], ["C", "8f", 0.1203, 0.2574, 0.62], ["N", "8f", 0.069, 0.1533, 0.5637], ["N", "8f", 0.1451, 0.074, 0.6699], ["N", "8f", 0.229, 0.2462, 0.7509], ["N", "8f", 0.2393, 0.1308, 0.7861], ["H", "8f", 0.0292, 0.37, 0.9705], ["H", "8f", 0.095, 0.3826, 0.4307], ["H", "8f", 0.1038, 0.4318, 0.628]]}}, "values": {"formation_energy_eV_per_atom": 0.11, "energy_above_hull_meV_per_atom": 287, "cohesive_energy_eV_per_atom": 4.37, "band_gap_eV": 3.55, "gap_is_direct": true, "least_direct_gap_eV": 3.55, "density_g_per_cm3": 3.17, "volume_Å3_per_atom": 10.01, "magnetic_order": "none", "covalent_groups_of_non_metals_per_formula_unit": {"C2H3N4": 1}, "dimensions_of_bonding": 3, "is_polar": false, "nearest_neighbours_Å": {"C–H": 1.09, "N–N": 1.3, "C–N": 1.33, "Ag–N": 2.21}, "neighbours": {"Ag": "4 N (3 at 2.21 to 2.25 and 1 at 2.87 Å) and 1 Ag at 3.12 Å [AgN₄, with angles of 78 to 125°; 4 more N at 3.17 to 3.23 Å]", "C1": "3 H at 1.09 Å and 1 C at 1.48 Å", "C2": "2 N at 1.33 and 1.34 Å (110° apart) and 1 C at 1.48 Å", "N1 and N3": "1 C at 1.33 to 1.34 Å, 1 N at 1.34 Å (C–N–N 106°) and 1 Ag at 2.21 to 2.24 Å", "N2": "2 N at 1.30 and 1.34 Å (110° apart) and 1 Ag at 2.25 Å", "N4": "2 N at 1.30 and 1.34 Å (108° apart) and 1 Ag at 2.87 Å", "H1, H2 and H3": "1 C at 1.09 Å"}, "shortest_distances_of_other_pairs_Å": {"Ag–C": 3.2}, "lowest_mixture_of_other_formulas": [{"formula": "C3H6N6", "space_group": "P2_1/c", "share_of_atoms": 0.75, "formation_energy_eV_per_atom": -0.23}, {"formula": "N2", "space_group": "P4_2/mnm", "share_of_atoms": 0.1, "formation_energy_eV_per_atom": -0.047, "structure_is_from": "the Materials Project"}, {"formula": "Ag", "share_of_atoms": 0.1}, {"formula": "C", "share_of_atoms": 0.05}], "energy_above_that_mixture_meV_per_atom": 287}, "measured": ["Measured at 298 K: a = 10.030 Å, b = 11.391 Å, c = 7.490 Å and β = 100.59° (Zhang et al., Dalton transactions, 2006; COD 7007143). The relaxed volume is 4.8% smaller. In the measured cell, the relaxed fractional coordinates put every atom but H within 0.09 Å of its measured place, and every H within 0.45 Å. A measured place of H is often rough, above all where it was found with X-rays, which hardly see H and put it too near the atom that it is bonded to.", "Measured: volume 10.69 Å³/atom (296 K, diffraction).", "Measured: volume 10.51 Å³/atom (298 K, diffraction)."], "notes_on_the_results": {"notes": ["DFT reaches this structure both by itself and after a learned potential has taken the relaxation's first steps. No distortion of lower symmetry was looked for, except any that an order of spins or orbitals brings, so the crystal may be unstable against one.", "The crystal's strongest bonds, judged by their lengths, formed layers before its relaxation, and now form a three-dimensional network. A bond that joins them, Ag–Ag, has shortened from 3.46 to 3.12 Å.", "Another structure of this formula, in space group C2/c too but with its atoms arranged differently, lies 73 meV per atom below the crystal. That structure has a formation energy of 0.037 eV per atom and 10.2 Å³ per atom, and is listed with 40 atoms in its primitive cell. On its own mesh of k-points, that structure's gap is 3.6 eV in r²SCAN+rVV10.", "The relaxed crystal is itself among the listed phases, and the Materials Project or the COD lists a sample in its space group.", "No moments survive from a start with parallel spins.", "The band gap is direct, at the zone-boundary point k = (0, 1, 0). Here k is in the reciprocal axes of the conventional cell."]}, "run_times": {"relaxation_and_ground_state": ["The learned potential PET-MAD, first guess at the structure, which DFT may not use (40 atoms): 16 s on 4 vCPUs (Intel Xeon).", "r²SCAN+rVV10 single point, 3 runs (40 atoms): from 10 s (24 k-points, spin-polarised) to 15 s (96 k-points) on 16 vCPUs (AMD EPYC), summing to 37 s.", "r²SCAN+rVV10 relaxation, 4 runs (40 atoms): from 9 s (24 k-points, 2 steps) to 23 s (24 k-points, 12 steps) on 16 vCPUs (AMD EPYC), summing to 59 s.", "r²SCAN+rVV10 single point with band energies, 2 runs (40 atoms, 3×3×3 k-mesh): 15 s (bands at 31 k-points) and 21 s (bands at 74 k-points) on 16 vCPUs (AMD EPYC).", "Together these used 36 vCPU-minutes."]}}